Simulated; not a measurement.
{"material": "amorphous Ti₆₀Zr₄₀ oxide", "nominal_atomic_percent": {"O": 66.67, "Ti": 20.0, "Zr": 13.33}, "how_its_cells_were_made": "The learned potential PET-MAD-S 1.6 cooled 6 melts of about 100 atoms (starting temperature 3300 to 3900 K) at 73 to 85 K/ps, with its pressure corrected to DFT's, to 45% of their starting temperature, and then to 300 K in a few ps. VASP, in r²SCAN+rVV10 without spin, then relaxed each glass's atoms and volume at 0 K. Springs kept the hot anions from pairing. So fast a quench leaves more disorder than a real glass has, and the composition may really crystallise or unmix.", "cell": "Number 4 of 6. One cell's values scatter about the glass's.", "atoms_in_the_cell": {"O": 66, "Ti": 20, "Zr": 13}, "structure": {"method": "A learned potential's quench, last relaxed in r²SCAN+rVV10 by our DFT code.", "cubic_cell_side_angstrom": 10.396, "positions_angstrom": {"O": [[5.41, 0.97, 6.35], [9.14, 9.69, 9.12], [0.13, 10.35, 1.39], [7.6, 4.55, 9.45], [1.46, 6.18, 6.16], [8.41, 0.46, 6.67], [8.62, 5.69, 7.13], [7.89, 4.94, 2.93], [2.33, 3.88, 3.85], [3.72, 9.78, 3.49], [8.88, 2.11, 8.92], [9.93, 8.09, 6.46], [4.17, 6.09, 5.74], [6.11, 9.37, 1.35], [2.38, 8.68, 5.48], [2.54, 3.81, 6.87], [4.95, 1.19, 2.0], [0.12, 3.89, 5.05], [9.81, 6.54, 4.38], [0.26, 7.29, 8.92], [0.91, 8.65, 3.19], [8.89, 8.97, 3.35], [2.24, 5.22, 9.01], [8.82, 8.44, 0.85], [6.12, 5.91, 0.86], [4.7, 4.64, 8.13], [6.64, 10.35, 4.22], [0.23, 5.14, 2.66], [5.07, 4.74, 3.18], [3.43, 3.02, 1.49], [2.96, 5.63, 1.04], [8.11, 3.4, 5.15], [6.95, 5.91, 5.15], [6.91, 3.07, 7.56], [3.64, 9.81, 7.87], [0.8, 7.52, 0.95], [5.09, 7.52, 3.68], [3.38, 8.13, 1.64], [6.0, 3.15, 0.46], [8.59, 3.18, 1.24], [3.68, 0.27, 0.11], [2.51, 6.44, 3.57], [2.76, 1.37, 6.9], [2.83, 7.37, 7.9], [6.29, 9.44, 8.82], [1.0, 9.93, 7.49], [3.05, 2.34, 9.17], [6.48, 2.63, 3.29], [5.13, 8.93, 6.14], [5.46, 1.69, 8.99], [3.31, 1.62, 4.52], [7.39, 8.28, 5.77], [7.78, 0.74, 0.43], [0.61, 0.76, 4.7], [5.14, 3.49, 5.41], [5.74, 7.01, 7.49], [0.51, 2.51, 2.35], [9.09, 5.86, 0.65], [4.54, 7.37, 9.74], [0.69, 0.89, 9.48], [1.93, 9.11, 9.79], [8.86, 1.32, 3.05], [0.89, 3.34, 0.03], [0.21, 2.27, 7.12], [10.21, 4.51, 8.42], [7.71, 7.2, 9.2]], "Ti": [[4.42, 2.05, 0.19], [6.81, 10.13, 5.94], [6.54, 4.22, 4.5], [1.44, 3.69, 8.63], [1.24, 8.11, 6.94], [4.87, 8.48, 8.21], [3.16, 5.63, 7.11], [2.43, 0.43, 8.84], [2.59, 8.28, 3.58], [9.2, 6.17, 9.08], [1.16, 5.45, 4.47], [4.35, 9.74, 1.64], [0.15, 9.1, 10.33], [9.83, 0.59, 7.79], [7.08, 2.56, 9.38], [7.65, 4.77, 1.09], [8.66, 6.97, 5.77], [5.62, 7.21, 5.39], [10.13, 10.24, 3.32], [7.57, 9.3, 10.15]], "Zr": [[8.86, 3.56, 7.1], [9.95, 1.79, 0.6], [4.57, 6.33, 2.13], [1.57, 2.38, 5.38], [6.0, 5.89, 9.11], [4.36, 2.8, 3.34], [9.75, 7.23, 2.33], [3.67, 10.33, 5.7], [4.63, 2.69, 7.29], [2.4, 7.09, 10.04], [1.72, 4.08, 1.72], [6.99, 0.79, 2.45], [9.26, 3.41, 3.35]]}}, "density": {"method": "The volume that VASP's r²SCAN+rVV10 gave after the learned potential's quench.", "known_error": "It was 4% from the measured density (root mean square) in 45 oxide glasses and dense films.", "g_per_cm3": 4.73}, "thermal_conductivity": {"method": "Calculated by the harmonic theory of Allen and Feldman, in r²SCAN+rVV10 without spin, by our plane-wave PAW DFT code. That relaxed the cell's atoms again at its volume, to 0.003 eV/Å, and found its force constants by perturbation theory, at 500 eV and Γ. They were interpolated to 4×4×4 wavevectors, with the long-ranged forces of the Born charges. A mode's diffusivity sums its couplings to the others by the heat flux, and we gave that sum's delta function a Gaussian's standard deviation of 1.2 meV, which is four spacings of the lower half of the modes. The modes have Bose–Einstein statistics, and the structure is frozen at every temperature. Anharmonicity, the long free paths of sound waves, any electrons' heat and a film's interfaces are left out.", "known_error": "It usually reads low, and it failed its check on films. For about 55 bulk oxide glasses at room temperature, it gave a median 0.8 of the measured value, and 0.65 to 1.1 for eight in ten. About a quarter of those were measured as diffusivities, which we multiplied by our own heat capacities. For 19 oxide and nitride films the median was 0.8 too, but that range was 0.5 to 1.6, and it predicted the changes between one laboratory's films no better than assuming none. In–Zn and In–Ga–Zn oxides read 0.45 to 0.75, and no oxide of Hf or Zr could be checked. Other temperatures are nearly unchecked, and the cold values can be much lower still, as Si₃N₄'s was at 100 K.", "at_300_k_w_per_m_k": 1.22, "along_x_y_and_z_at_300_k_w_per_m_k": [1.24, 1.25, 1.15], "by_temperature_w_per_m_k": {"100 K": 0.538, "150 K": 0.797, "200 K": 0.986, "250 K": 1.12, "300 K": 1.22, "400 K": 1.33, "500 K": 1.4, "600 K": 1.44}}, "dielectric_response": {"method": "Perturbation theory in r²SCAN+rVV10 by our DFT code, on a shifted 2×2×2 mesh, with the ions' part from the harmonic modes at Γ. One soft mode can dominate that part in a cell.", "known_error": "These weren't themselves checked against measurements. In 356 oxide cells both constants were a median 2% above those of a method in VASP, whose static constant erred by about 25% against measured oxides. That one was 1.6 to 1.8 times too high for five of nine films with much La or Zr, and only 0.4 to 0.6 of the four highest measured constants, those of Nb₂O₅, SrTa₂O₆, LaLuO₃ and a bismuth borate.", "electronic_dielectric_constant": 5.48, "static_dielectric_constant": 36.4, "mean_born_charges_e": {"O": -2.68, "Ti": 5.27, "Zr": 5.52}}, "run_times": ["r²SCAN+rVV10 relaxation, perturbation theory with a field and Allen–Feldman sums in our DFT code (99 atoms): 581 s on 16 vCPUs (AMD EPYC)."]}